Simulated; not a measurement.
{"formula": "La6WO12", "space_group": "R-3", "property": "lattice thermal conductivity", "of": {"temperature_K": 300}, "method": {"name": "the phonons' Boltzmann equation with three-phonon, four-phonon and isotope scattering, and wave-like tunnelling between branches, on forces from r²SCAN", "program": "The DFT code, phono3py 4.13 and FourPhonon 1.3, with our own scripts for the force constants", "known_error": "In our test of r²SCAN near 300 K on 44 crystals that are bonded in three dimensions, it lay typically 13% above single crystals' measured values and 50% above polycrystals', and one in ten was off by a factor of 2."}, "notes": ["The crystal is taken as perfectly ordered, and any mixing of its elements on one kind of site, as in a solid solution, would usually lower the conductivity, and greatly if their masses differ widely.", "The conductivity is a mean over directions, for the perfect lattice as it is at 0 K, whether or not that survives to this temperature.", "The force constants were fitted to the forces in 74 randomly displaced supercells, with Born charges found by perturbation theory with r²SCAN.", "The strongest bonds set the cubic forces' share, which says little of a loosely held atom.", "The carriers' medians are weighted by the heat that each mode carries, and that of the free path needn't be the product of the other two. These medians follow whichever modes still carry the heat, so more scattering can raise them.", "Branches are counted from the lowest at each wavevector.", "The phonons' mesh has 375 wavevectors, and a listed mode's share of the heat is that of all its equivalent wavevectors together. The modes nearest Γ also stand for the longer waves that the mesh misses, so their shares, and those of the lowest frequencies, depend on the mesh.", "Tunnelling between branches is in the conductivity, and is left out of the shares of the heat and of the medians.", "The grains' walls are taken to scatter every phonon. The values by axis within one grain have the bulk crystal's tunnelling.", "Wavevectors q are in the reciprocal axes of the conventional cell.", "The values leave out spin–orbit coupling.", "The remaining notes are on the crystal's structure and ground state.", "In a wide-gap oxide of Ti, V, Nb, Ta, Mo or W, the gap in r²SCAN is typically 0 to 15% below the measured edge of absorption, by our tests."], "structure": {"cell": {"a": 10.305, "c": 9.935}, "sites": [["La", "18f", 0.0477, 0.7916, 0.6487], ["W", "3a", 0, 0, 0], ["O", "18f", 0.0372, 0.8095, 0.4045], ["O", "18f", 0.04, 0.8649, 0.8937]], "relaxed_in": "r²SCAN", "starting_structure": "a calculated one from the Alexandria database"}, "values": {"conductivity_W_per_m_K": 3.5, "conductivity_by_axis_W_per_m_K": {"a": 3.2, "b": 3.2, "c": 4.0}, "isotopically_pure_conductivity_W_per_m_K": 3.5, "conductivity_in_100_nm_grains_W_per_m_K": 2.5, "conductivity_by_axis_within_one_100_nm_grain_W_per_m_K": {"a": 2.4, "b": 2.4, "c": 2.7}, "frequency_below_which_heat_is_carried_in_100_nm_grains_cm-1": {"50%": 60, "90%": 161}, "percent_of_heat_by_the_lowest_three_branches_in_100_nm_grains": 64, "lattice_thermal_diffusivity_mm2_per_s": 1.6, "isochoric_heat_capacity_MJ_per_m3_K": 2.15, "heat_carriers": {"median_free_path_nm": 31, "median_speed_km_per_s": 2.6, "median_lifetime_ps": 12, "percent_of_heat_capacity_that_carries_half_the_heat": 0.68}, "frequency_below_which_heat_is_carried_cm-1": {"50%": 53, "90%": 133}, "percent_of_heat_by_frequency_cm-1": {"0 to 25": 15, "25 to 50": 31, "50 to 75": 26, "75 to 100": 10, "100 to 125": 7, "125 to 150": 3, "150 to 175": 2, "175 to 200": 0, "200 to 225": 1, "225 to 250": 0, "over 250": 5}, "percent_of_heat_by_branch": {"1": 28, "2": 25, "3": 21, "4": 3, "5": 2, "6": 1, "7 to 57": 19}, "modes_that_carry_the_most_heat": [{"branch": 3, "at": "q = (1/5, 0, 0)", "equivalent_wavevectors": 6, "frequency_cm-1": 41, "speed_km_per_s": 5.3, "lifetime_ps": 15, "percent_of_heat": 5.4}, {"branch": 1, "at": "q = (1/5, 0, 0)", "equivalent_wavevectors": 6, "frequency_cm-1": 21, "speed_km_per_s": 2.7, "lifetime_ps": 51, "percent_of_heat": 4.8}, {"branch": 2, "at": "q = (1/5, 0, 0)", "equivalent_wavevectors": 6, "frequency_cm-1": 21, "speed_km_per_s": 2.8, "lifetime_ps": 42, "percent_of_heat": 4.2}, {"branch": 3, "at": "q = (0, 1/5, 1/5)", "equivalent_wavevectors": 6, "frequency_cm-1": 55, "speed_km_per_s": 5.2, "lifetime_ps": 14, "percent_of_heat": 4.2}, {"branch": 3, "at": "q = (1/5, 0, 1/5)", "equivalent_wavevectors": 6, "frequency_cm-1": 54, "speed_km_per_s": 5.0, "lifetime_ps": 12, "percent_of_heat": 3.3}, {"branch": 1, "at": "q = (0, 0, 1/5)", "equivalent_wavevectors": 2, "frequency_cm-1": 19, "speed_km_per_s": 2.8, "lifetime_ps": 94, "percent_of_heat": 3.1}, {"branch": 2, "at": "q = (0, 0, 1/5)", "equivalent_wavevectors": 2, "frequency_cm-1": 19, "speed_km_per_s": 2.8, "lifetime_ps": 94, "percent_of_heat": 3.1}, {"branch": 3, "at": "q = (0, 0, 1/5)", "equivalent_wavevectors": 2, "frequency_cm-1": 38, "speed_km_per_s": 5.5, "lifetime_ps": 23, "percent_of_heat": 3.0}], "heat_capacity_weighted_anharmonic_linewidth_percent_of_frequency": 2.8, "cubic_forces_at_classical_thermal_displacements_percent_of_harmonic": 15, "four_phonon_percent_of_heat_carrying_phonons_scattering": 6, "tunnelling_percent_of_conductivity": 12}, "ground_state": {"method": "r²SCAN", "program": "dft", "energy_above_hull_meV_per_atom": 0, "magnetic_order": "none"}, "notes_on_the_results": {"notes": ["The conductivity would be 5% higher without four-phonon scattering, and unchanged in the relaxation-time approximation.", "Our own correction for the longest sound waves, which phono3py's mesh samples poorly, gives 14% of the conductivity.", "Tunnelling isn't calculated again for the mean values without four-phonon scattering, with one isotope of each element and in grains, but is held at 0.42 W/(m K).", "By the fitted force constants, the lowest optical mode at Γ is 85 cm⁻¹, moving the atoms mostly perpendicular to c, with 95% of its kinetic energy on La; and the lowest mode of the waves that double the cell, at q = (1/2, 0, 1/2), is 61 cm⁻¹, moving the atoms mostly perpendicular to c, with 63% of its kinetic energy on La, 25% on W and 11% on O.", "A separate calculation of its harmonic spectrum, by frozen waves, found no imaginary mode at its own wavevectors."]}, "run_times": {"this_property": ["Drawing of randomly displaced supercells: 2 s on 4 vCPUs (AMD EPYC).", "r²SCAN single point, 69 runs: from 13 s (57 atoms, 4 k-points) to 4.9 min (95 atoms, 4 k-points) on 4 vCPUs, summing to 47 min.", "r²SCAN single point, 7 runs: from 15 s (76 atoms, 4 k-points) to 54 s (95 atoms, 2×2×2 k-mesh) on 16 vCPUs (AMD EPYC), summing to 3.0 min.", "r²SCAN single point, 2 runs (95 atoms, 2×2×2 k-mesh): 3 s each on one H100 GPU.", "r²SCAN DFPT permittivity and Born charges with their ground state (19 atoms, 54 k-points, further k-points of its own for the field's response): 17 s on 16 vCPUs (AMD EPYC).", "phono3py and FourPhonon, phonon Boltzmann transport with three-phonon scattering and randomly sampled four-phonon processes, after a fit of force constants to given forces (19 atoms, 375 three-phonon q-points): 3.4 min on 16 vCPUs (Intel Xeon).", "Together these used 4.9 vCPU-hours and 6 s of an H100."]}}